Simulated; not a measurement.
{"material": "amorphous Si₅₉Ca₄₁ oxynitride with 37% N", "family": "silicate glasses and oxynitrides", "design": {"base": "Si", "second": "Ca", "second_percent": 41, "third": null, "third_percent": 0, "fourth": null, "fourth_percent": 0, "nitrogen": 37}, "nominal_atomic_percent": {"Ca": 17.51, "N": 21.2, "O": 36.1, "Si": 25.19}, "method": "One cell of this glass, which learned potentials quenched from the melt and DFT then relaxed. One cell's values scatter about the glass's. Springs kept the hot anions from pairing. So fast a quench leaves more disorder than a real glass has, and the composition may really crystallise or unmix. VASP then calculated the cells in r²SCAN+rVV10 at one k-point, without spin. A cell counts as relaxed if no force is over 0.15 eV/Å. A learned potential proposes how the ions follow a strain or a field, and directions in which it slides are pinned. That can leave one cell's modulus a fifth too high. The moduli are Voigt's averages, an upper bound. Neighbours are counted within 1.32 times the cation's usual distance to its three nearest anions, and their means are over the cations. The mean bond length averages each kind of bond's median. The formation energy is from the elements' crystals and molecules, whose runs had their own cutoff and k-meshes, with no correction. The electrons' responses are plain r²SCAN's. The spectrum is of independent electrons on a finer mesh, with the empty bands raised by HSE06's shift. Tauc's line is fitted where α is 30,000 to 200,000 per cm, and no gap is given where it ends well below the cells' lowest transitions. The index is at 633 nm, from ε∞ in a finite field, with that spectrum's dispersion.", "check_against_measurements": {"summary": "Against measurements on dense films and bulk glasses of oxides and oxynitrides, this method's mean error, and its root-mean-square error in a change, were: density 1% low and 5% (45 cases); Young's modulus 18% low and 21% (29 cases); index 1% high and 3% (34 cases); dielectric constant κ 3% low and 37% (76 cases); Tauc gap 13% low and 23% (31 cases, and 1 with no value). Over amorphous materials of all sorts, they were 1% high and 2% for 50 bond lengths, and 1% high and 13% for 53 coordination numbers. No formation energy or thermal conductivity was compared.", "properties": {"density": {"bar": "met", "least_change_taken_as_resolved": "12%"}, "Young's modulus": {"bar": "missed, with an error in a change of 21% (23% among films), against a bar of 11% and 64% for predicting no change", "least_change_taken_as_resolved": "26%"}, "refractive index": {"bar": "missed, with an error in a change of 4.1% among films, against a bar of 3.5% and 19% for predicting no change", "least_change_taken_as_resolved": "7%"}, "dielectric constant κ": {"bar": "missed, with an error in a change of 37% (45% among films), against a bar of 15% and 90% for predicting no change", "least_change_taken_as_resolved": "45%"}, "Tauc gap": {"bar": "missed, with an error in a change of 23%, against a bar of 9% and 39% for predicting no change", "least_change_taken_as_resolved": "26%"}, "mean bond length": {"bar": "missed, with an error in a change of 2.7% among films, against a bar of 2% and 22% for predicting no change", "least_change_taken_as_resolved": "4%"}, "mean coordination number": {"bar": "missed, with an error in a change of 13% (15% among films), against a bar of 10% and 69% for predicting no change", "least_change_taken_as_resolved": "17%"}}}, "atoms_in_the_cell": {"Ca": 18, "N": 22, "O": 37, "Si": 26}, "density_g_per_cm3": 2.891, "youngs_modulus_gpa": 108.815, "mean_coordination": 4.909, "mean_bond_length_angstrom": 2.07, "formation_energy_ev_per_atom": -2.474, "static_dielectric_constant": 9.785, "refractive_index": 1.786, "tauc_gap_ev": 4.975, "bulk_modulus_gpa": 76.536, "shear_modulus_gpa": 43.077, "electronic_dielectric_constant": 3.116, "hse06_gap_between_levels_at_gamma_ev": 4.6, "failures": [], "structure_from_the_learned_potential": {"cubic_cell_side_angstrom": 11.095, "positions_angstrom": {"Ca": [[7.338, 0.769, 9.966], [7.077, 4.474, 4.435], [3.056, 5.062, 1.793], [3.877, 8.461, 6.038], [6.511, 9.657, 3.051], [6.249, 6.389, 1.778], [9.491, 10.515, 7.444], [1.208, 1.195, 2.49], [9.135, 1.279, 4.859], [3.79, 0.639, 8.415], [3.64, 7.36, 9.953], [3.416, 3.863, 9.715], [9.581, 7.509, 4.725], [1.137, 6.283, 6.994], [9.891, 8.34, 9.825], [10.26, 4.862, 2.314], [4.273, 2.265, 5.533], [0.454, 2.625, 7.452]], "N": [[5.151, 4.605, 5.941], [1.892, 8.069, 2.668], [4.647, 0.799, 10.672], [10.255, 7.39, 2.377], [6.01, 8.828, 6.817], [6.056, 9.614, 0.673], [5.152, 10.853, 4.993], [4.645, 0.937, 2.538], [0.902, 0.177, 0.415], [10.777, 4.391, 0.042], [0.687, 8.474, 0.124], [9.42, 3.852, 8.688], [8.969, 3.254, 6.05], [2.443, 0.273, 4.308], [1.287, 5.51, 3.233], [6.13, 2.534, 1.3], [7.465, 9.436, 9.317], [3.22, 9.527, 0.506], [0.506, 4.334, 5.78], [3.168, 6.589, 4.974], [5.116, 5.348, 8.785], [8.28, 7.833, 0.411]], "O": [[2.521, 7.828, 7.982], [5.002, 5.221, 3.352], [4.725, 9.577, 9.332], [4.384, 2.871, 7.91], [0.552, 3.048, 3.382], [11.091, 8.725, 7.747], [7.859, 10.59, 5.642], [7.522, 0.662, 2.65], [10.203, 10.538, 9.496], [6.883, 3.567, 7.801], [10.122, 0.806, 2.934], [2.155, 10.005, 6.693], [4.154, 9.369, 3.11], [1.348, 4.256, 8.805], [7.651, 7.613, 3.111], [7.972, 6.129, 8.984], [6.015, 7.291, 10.307], [9.152, 0.421, 0.483], [1.922, 10.04, 9.283], [0.653, 7.509, 5.104], [9.303, 5.327, 4.404], [3.455, 2.989, 0.785], [2.125, 5.711, 10.729], [8.49, 1.409, 8.043], [6.598, 4.883, 10.991], [9.631, 5.861, 6.875], [10.741, 6.195, 9.183], [4.134, 7.166, 1.414], [7.847, 4.484, 2.115], [8.385, 2.94, 11.01], [10.611, 1.936, 9.974], [8.839, 9.673, 2.406], [2.35, 1.462, 6.782], [6.411, 2.384, 4.215], [0.048, 0.506, 6.015], [2.975, 3.877, 4.49], [6.01, 0.065, 7.677]], "Si": [[6.461, 5.851, 9.637], [1.675, 0.295, 5.834], [7.267, 3.708, 0.843], [1.306, 4.155, 4.269], [8.369, 2.944, 7.595], [6.107, 9.547, 8.33], [1.629, 9.876, 10.941], [10.591, 0.447, 10.659], [4.555, 1.814, 0.943], [6.304, 10.395, 6.121], [0.746, 5.129, 10.066], [3.98, 10.94, 3.782], [8.992, 0.15, 2.07], [9.39, 5.52, 8.464], [1.749, 6.915, 4.056], [7.011, 8.63, 10.764], [3.379, 8.505, 1.916], [1.531, 9.123, 7.958], [4.698, 10.22, 10.964], [0.535, 7.963, 1.678], [4.11, 5.191, 4.747], [9.827, 3.326, 10.288], [9.929, 4.593, 5.703], [6.213, 1.687, 2.806], [8.772, 8.057, 1.962], [5.352, 4.175, 7.553]]}}, "structure_relaxed_by_dft": {"cubic_cell_side_angstrom": 11.054, "positions_angstrom": {"Ca": [[7.341, 0.774, 9.86], [7.072, 4.489, 4.408], [3.061, 5.031, 1.802], [3.863, 8.433, 6.014], [6.513, 9.611, 3.097], [6.229, 6.381, 1.757], [9.475, 10.449, 7.382], [1.195, 1.216, 2.472], [9.033, 1.293, 4.84], [3.784, 0.613, 8.363], [3.623, 7.33, 9.929], [3.376, 3.817, 9.687], [9.564, 7.529, 4.743], [1.136, 6.247, 6.987], [9.83, 8.311, 9.795], [10.228, 4.86, 2.302], [4.253, 2.263, 5.516], [0.443, 2.599, 7.429]], "N": [[5.146, 4.568, 5.916], [1.884, 8.08, 2.672], [4.642, 0.802, 10.628], [10.231, 7.357, 2.389], [5.986, 8.78, 6.809], [6.03, 9.554, 0.713], [5.103, 10.816, 5.017], [4.633, 0.939, 2.55], [0.891, 0.189, 0.411], [10.727, 4.376, 0.037], [0.682, 8.444, 0.123], [9.392, 3.852, 8.627], [8.886, 3.299, 5.993], [2.41, 0.262, 4.275], [1.288, 5.512, 3.22], [6.103, 2.538, 1.312], [7.459, 9.394, 9.309], [3.211, 9.509, 0.523], [0.506, 4.314, 5.757], [3.177, 6.567, 4.947], [5.07, 5.333, 8.746], [8.232, 7.744, 0.429]], "O": [[2.52, 7.789, 7.955], [5.008, 5.193, 3.329], [4.717, 9.538, 9.312], [4.347, 2.847, 7.877], [0.528, 3.059, 3.345], [11.044, 8.674, 7.724], [7.825, 10.502, 5.583], [7.496, 0.648, 2.655], [10.154, 10.496, 9.447], [6.837, 3.512, 7.826], [10.084, 0.794, 2.947], [2.144, 9.966, 6.664], [4.162, 9.322, 3.117], [1.34, 4.257, 8.756], [7.624, 7.572, 3.129], [7.929, 6.126, 8.932], [5.975, 7.266, 10.273], [9.113, 0.437, 0.475], [1.924, 10.009, 9.248], [0.671, 7.497, 5.111], [9.288, 5.354, 4.368], [3.422, 2.967, 0.798], [2.121, 5.69, 10.697], [8.502, 1.4, 7.937], [6.559, 4.861, 10.943], [9.613, 5.876, 6.836], [10.701, 6.188, 9.157], [4.103, 7.121, 1.41], [7.853, 4.455, 2.095], [8.336, 2.918, 10.926], [10.567, 1.931, 9.899], [8.806, 9.623, 2.377], [2.333, 1.454, 6.745], [6.43, 2.376, 4.221], [0.028, 0.493, 5.983], [2.97, 3.86, 4.448], [6.026, 0.06, 7.669]], "Si": [[6.42, 5.833, 9.591], [1.655, 0.288, 5.798], [7.242, 3.69, 0.828], [1.298, 4.151, 4.244], [8.332, 2.949, 7.54], [6.103, 9.489, 8.324], [1.623, 9.846, 10.909], [10.547, 0.451, 10.605], [4.541, 1.802, 0.949], [6.278, 10.343, 6.111], [0.739, 5.12, 10.03], [3.958, 10.893, 3.779], [8.962, 0.143, 2.061], [9.355, 5.521, 8.418], [1.754, 6.913, 4.043], [6.986, 8.586, 10.751], [3.374, 8.474, 1.916], [1.525, 9.083, 7.93], [4.695, 10.185, 10.944], [0.538, 7.933, 1.676], [4.111, 5.17, 4.723], [9.786, 3.32, 10.226], [9.894, 4.605, 5.665], [6.197, 1.688, 2.81], [8.744, 8.002, 1.971], [5.323, 4.149, 7.533]]}}, "run_times": ["melt and quench on the learned potential PET-MAD-S 1.6 (with VASP's single points, to correct its pressure), 6 runs (96 to 103 atoms): 3,739 to 9,101 s each on 4 vCPUs (AMD EPYC, Intel Xeon).", "r²SCAN+rVV10 relaxation in VASP, 6 runs (96 to 103 atoms): 338 to 842 s each on 16 vCPUs (AMD EPYC, Intel Xeon).", "r²SCAN response to a field in VASP, 4 runs (96 to 103 atoms): 751 to 1,898 s each on 16 vCPUs (AMD EPYC, Intel Xeon).", "r²SCAN+rVV10 force constants in VASP, 4 runs (96 to 103 atoms): 456 to 1,428 s each on 16 vCPUs (AMD EPYC, Intel Xeon).", "r²SCAN+rVV10 elastic constants in VASP, 6 runs (96 to 103 atoms): 591 to 1,304 s each on 16 vCPUs (AMD EPYC, Intel Xeon).", "HSE06 levels in VASP, 4 runs (96 to 103 atoms): 130 to 201 s each on 16 vCPUs (AMD EPYC, Intel Xeon).", "r²SCAN optical spectrum in VASP, 4 runs (96 to 103 atoms): 513 to 869 s each on 16 vCPUs (AMD EPYC)."]}